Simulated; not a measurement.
{"formula": "Ca2ScSbO6", "space_group": "P2_1/m", "property": "relaxed structure and formation energy", "method": {"name": "r²SCAN", "program": "dft", "known_error": "On oxides and halides in our tests, it missed measured formation enthalpies by 0.07 eV per atom and volumes by 1% on average. Its competing phases and elements may have used any of our builds. Put on one zero, their energies agreed within 0.13 meV per atom in nine of ten, but about one magnetic run in fifty ended in another state."}, "notes": ["A learned potential took the relaxation's first steps, and DFT finished it. No distortion of lower symmetry was looked for, except any that an order of spins or orbitals brings, so the crystal may be unstable against one.", "The values with spin–orbit coupling rest on a further run, with no atom moved. All the others leave it out.", "The hull is built from a list of measured and predicted phases of these elements, in the same method. Most of those were relaxed by a learned potential and then loosely by DFT, which in a few left the potential's cell as it was.", "In our tests the cohesive energies of 22 transition metals missed by 0.4 eV per atom on average, and a compound carries its elements' errors in proportion.", "A label such as Ca1 counts that element's sites, in the structure's order.", "The formation energy is relative to fcc Ca, hcp Sc (ferromagnetic in r²SCAN, unlike the real metal; the moments lower that metal by about 40 meV per Sc atom), rhombohedral Sb and O₂ molecules.", "The gap in r²SCAN is typically 20 to 30% too narrow, by our tests."], "values": {"formation_energy_eV_per_atom": -2.935, "energy_above_hull_meV_per_atom": 31, "cohesive_energy_eV_per_atom": 5.71, "band_gap_eV": 3.65, "gap_is_direct": false, "least_direct_gap_eV": 3.76, "density_g_per_cm3": 4.66, "volume_Å3_per_atom": 12.21, "magnetic_order": "none", "formation_energy_with_spin_orbit_eV_per_atom": -2.931, "band_gap_with_spin_orbit_eV": 3.66, "least_direct_gap_with_spin_orbit_eV": 3.76, "dimensions_of_bonding": 3, "is_polar": false, "nearest_neighbours_Å": {"Sb–O": 1.96, "Sc–O": 2.04, "Ca–O": 2.29}, "neighbours": {"Ca1 and Ca2": "8 O at 2.29 to 2.78 Å [more O from 3.27 Å]", "Sc": "6 O (2 at 2.04, 2 at 2.13 and 2 at 2.14 Å) [ScO₆ octahedron]", "Sb": "6 O (2 at 1.96, 2 at 1.97 and 2 at 2.05 Å) [SbO₆ octahedron]", "O1": "2 Sb at 2.05 Å (146° apart) and 2 Ca at 2.34 and 2.46 Å", "O2": "2 Sc at 2.04 Å (148° apart) and 2 Ca at 2.29 and 2.36 Å", "O3": "1 Sb at 1.96 Å, 1 Sc at 2.14 Å and 3 Ca (1 at 2.37, 1 at 2.67 and 1 at 2.78 Å)", "O4": "1 Sb at 1.97 Å, 1 Sc at 2.13 Å and 3 Ca (1 at 2.37, 1 at 2.59 and 1 at 2.76 Å)"}, "shortest_distances_of_other_pairs_Å": {"Ca–Sc": 3.17, "Ca–Sb": 3.24, "Ca–Ca": 3.8, "Sc–Sc": 3.92, "Sb–Sb": 3.92, "Sc–Sb": 3.95}, "lowest_mixture_of_other_formulas": [{"formula": "Ca2Sb2O7", "space_group": "Imma", "share_of_atoms": 0.55, "formation_energy_eV_per_atom": -2.36, "structure_is_from": "the Materials Project"}, {"formula": "CaSc2O4", "space_group": "Pnma", "share_of_atoms": 0.35, "formation_energy_eV_per_atom": -3.692, "structure_is_from": "the Materials Project"}, {"formula": "CaO", "space_group": "Fm-3m", "share_of_atoms": 0.1, "formation_energy_eV_per_atom": -3.219, "structure_is_from": "the Materials Project"}], "energy_above_that_mixture_meV_per_atom": -24}, "structure": {"cell": {"a": 5.497, "b": 7.847, "c": 5.662, "beta": 89.98}, "sites": [["Ca", "2e", 0.0175, 0.25, 0.5605], ["Ca", "2e", 0.4971, 0.25, 0.0439], ["Sc", "2a", 0, 0, 0], ["Sb", "2d", 0.5, 0, 0.5], ["O", "2e", 0.6037, 0.25, 0.4657], ["O", "2e", 0.906, 0.25, 0.9635], ["O", "4f", 0.2123, 0.0514, 0.3081], ["O", "4f", 0.3113, 0.0507, 0.7865]], "relaxed_in": "r²SCAN", "before_relaxation": {"source": "a calculated one from the Open Quantum Materials Database", "space_group": "P2_1/m", "cell": {"a": 5.492, "b": 7.799, "c": 5.653, "beta": 90.52}, "sites": [["Ca", "2e", 0.0185, 0.25, 0.5621], ["Ca", "2e", 0.4982, 0.25, 0.045], ["Sc", "2a", 0, 0, 0], ["Sb", "2d", 0.5, 0, 0.5], ["O", "2e", 0.6091, 0.25, 0.4638], ["O", "2e", 0.902, 0.25, 0.9614], ["O", "4f", 0.2087, 0.0541, 0.3082], ["O", "4f", 0.3126, 0.0521, 0.7893]]}}, "notes_on_the_results": {"notes": ["Through its 8 O, Ca1 shares faces with 2 Sc, edges with 4 Ca and 4 Sb, and corners with 6 Ca and 2 Sc. Through its 8 O, Ca2 shares faces with 2 Sb, edges with 4 Ca and 4 Sc, and corners with 6 Ca and 2 Sb. Through its 6 O, Sc shares faces with 2 Ca, edges with 4 Ca, and corners with 2 Ca, 2 Sc (Sc–O–Sc 148°) and 4 Sb. Through its 6 O, Sb shares faces with 2 Ca, edges with 4 Ca, and corners with 2 Ca, 4 Sc and 2 Sb (Sb–O–Sb 146°).", "The crystal lies 31 meV per atom above another structure of this formula, one from the Materials Project in space group P2_1/c. That structure has a formation energy of −2.966 eV per atom and 12.2 Å³ per atom, and is listed with 20 atoms in its primitive cell. On its own mesh of k-points, that structure's gap is 4.6 eV in r²SCAN. The Materials Project or the COD lists a sample in that space group.", "No moments survive from a start with parallel spins.", "The band gap is indirect, from the zone-boundary point k = (0, 0, 0.5) to Γ. The least direct gap lies at Γ. Here k is in the reciprocal axes of the conventional cell."]}, "run_times": {"relaxation_and_ground_state": ["The learned potential PET-MAD, first guess at the structure, which DFT may not use (20 atoms): 14 s on 4 vCPUs (AMD EPYC).", "r²SCAN single point, 2 runs (20 atoms): 8 s (24 k-points) and 15 s (36 k-points, spin-polarised) on 4 vCPUs (AMD EPYC).", "r²SCAN single point (20 atoms, 150 k-points): 10 s on 16 vCPUs (AMD EPYC).", "r²SCAN relaxation (20 atoms, 36 k-points, 5 steps): 8 s on 16 vCPUs (AMD EPYC).", "r²SCAN single point with band energies (20 atoms, 36 k-points, bands at 105 k-points): 14 s on 16 vCPUs (AMD EPYC).", "r²SCAN single point with band energies (20 atoms, 36 k-points, bands at 12 k-points): 11 s on 4 vCPUs (AMD EPYC).", "r²SCAN+SOC single point with band energies (20 atoms, 24 k-points, bands at 13 k-points): 15 s on 16 vCPUs (AMD EPYC).", "Together these used 16 vCPU-minutes."]}}